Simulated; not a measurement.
{"formula": "LaSbS2Br2", "space_group": "P2_1/c", "property": "point defect", "of": {"defect": "Br on S's site", "site": ["S", "4e", 0.1644, 0.0703, 0.8121]}, "method": {"name": "r²SCAN+rVV10 supercell at one k-point, searched from several starting structures in PBEsol, corrected for its size, and set against HSE06's band edges", "program": "VASP 6.6.1, with our DFT code for the band edges and the permittivity, our DFT code for the search for higher spins, and pydefect 0.10.1 for the correction"}, "notes": ["Charges from +1 to −1 were calculated, in a supercell of 96 atoms whose images lie 12.7 Å apart. There, at one mean-value k-point, away from Γ, VASP relaxed 13 defect structures with PBEsol, and then, with r²SCAN+rVV10, the best at each charge that the defect held. A relaxation stops, often at its first step in the second functional, once it is predicted to gain under 4 meV more in the first or 8 meV in the second, and that gain is counted. One that runs out of steps may have up to 50 meV left. The size correction (after Kumagai and Oba) uses a static permittivity of 9.7 to 13.4 by axis. Of three sites it is on the one that is lowest at a charge of +1, by 0.26 and 0.45 eV in PBEsol. Its other charges were started only there, and on another site its levels may differ. Of the four sites that S has, only three were calculated.", "The remaining notes are on the crystal's structure and ground state.", "The gap in r²SCAN+rVV10 is typically 20 to 30% too narrow, by our tests."], "caution": "Some of these results are doubtful; see the notes after them.", "values": {"host_band_gap_eV": 2.99, "stable_charges": [1, 0], "further_charges_may_be_stable": true, "transition_levels": [{"charges": "+1/0", "above_valence_band_eV": 2.05, "below_conduction_band_eV": 0.94, "kind": "electron localised at the defect"}], "formation_energy_with_fermi_level_at_valence_band_top_eV": {"+1": -0.8, "0": 1.25}, "formation_energy_with_fermi_level_in_mid_gap_eV": 0.69, "growth_for_these_energies": {"favours_the_defect": "most", "chemical_potentials_from_elements_at_0_K_eV": {"Br": -1.1, "S": -0.53}, "in_equilibrium_with": ["elemental Sb", "solid LaBr₃ from the Materials Project", "solid Sb₂S₃ from the Materials Project"]}, "opposite_growth": {"chemical_potentials_from_elements_at_0_K_eV": {"Br": -1.08, "S": -0.24}, "in_equilibrium_with": ["Br₂ gas at 1000 K and 1 bar", "solid Sb₂S₃ from the Materials Project", "solid La₂SbS₅Br from the Materials Project"], "adds_to_formation_energy_eV": 0.26}, "unpaired_electrons": {"+1": 0, "0": 1}, "capture_of_a_carrier": {"charge_before": 0, "captures": "hole", "zero_phonon_line_eV": 2.05, "relaxation_energy_eV": 0.71, "mean_phonon_energy_meV": 17, "huang_rhys_factor": 42.9, "classical_barrier_to_nonradiative_capture_eV": 0.63, "emission_peak_if_radiative_eV": 1.33, "emission_width_at_300_K_eV": 0.46}}, "structure": {"cell": {"a": 8.796, "b": 9.226, "c": 17.235, "beta": 104.43}, "sites": [["La", "4e", 0.1125, 0.1307, 0.2354], ["La", "4e", 0.3775, 0.6239, 0.256], ["Sb", "4e", 0.2277, 0.6584, 0.9462], ["Sb", "4e", 0.2328, 0.0464, 0.9569], ["S", "4e", 0.0287, 0.6498, 0.4492], ["S", "4e", 0.1613, 0.6699, 0.8017], ["S", "4e", 0.1644, 0.0703, 0.8121], ["S", "4e", 0.4262, 0.6481, 0.4483], ["Br", "4e", 0.0532, 0.617, 0.1261], ["Br", "4e", 0.3375, 0.5668, 0.6573], ["Br", "4e", 0.3419, 0.1801, 0.6647], ["Br", "4e", 0.4223, 0.1208, 0.3685]], "relaxed_in": "r²SCAN+rVV10", "starting_structure": "a measured one from the Crystallography Open Database"}, "ground_state": {"method": "r²SCAN+rVV10", "program": "our DFT code", "energy_above_hull_meV_per_atom": 0, "magnetic_order": "none"}, "notes_on_the_results": {"notes": ["Aligned by the mean electrostatic potential, HSE06's valence-band top lies 0.31 eV below r²SCAN+rVV10's, and its conduction-band bottom 0.23 eV above r²SCAN+rVV10's, whose gap is 2.46 eV with the supercell's settings. These values leave out spin–orbit coupling, which narrows the ground state's gap by 0.07 eV. Unless it is said below, a deep level stays put while those edges move, so its depth changes by that edge's shift.", "At the level (+1/0) the electron is localised on a single Sb (one with 2 Br and 3 S neighbours). Its energy is taken from the orbital that it fills, in the distorted cell with that orbital empty, since r²SCAN would spread it out, and moves with the conduction-band bottom from r²SCAN to HSE06.", "At a charge of +1, it has 1 Sb at 2.80 Å, 3 La at 3.10 to 3.21 Å and 1 S at 3.24 Å, where S had 1 Sb at 2.43 Å, 3 La at 2.93 to 3.04 Å and 1 S at 3.18 Å. At a charge of −1, with two unpaired electrons and 66% of the atoms' spin on two Sb, it has 3 La at 2.98 to 3.10 Å, 1 Sb at 3.09 Å, 3 S at 3.19 to 3.52 Å and 3 Br at 3.46 to 3.59 Å, where S had 1 Sb at 2.43 Å, 3 La at 2.93 to 3.04 Å, 3 S at 3.18 to 3.54 Å and 3 Br at 3.45 to 3.62 Å, and 2 Sb atoms have moved 0.6 to 0.7 Å away from the defect's site. At a charge of 0 the defect has the localised electron. 54% of its orbital is on one Sb, with 22% in all on two Br nearby. The Sb's 3 bonds to S, of 2.47 to 3.03 Å, change by between −0.05 and +0.06 Å, and its 2 bonds to Br, of 2.80 to 2.90 Å, lengthen by between 0.26 and 0.38 Å.", "Where a closed shell's last filled and first empty orbitals lay close in energy and were at least partly localised, our DFT code relaxed it in r²SCAN+rVV10 both without spin and as a triplet. For the charge of −1, where they lay 0.33 eV apart, the triplet was then relaxed in VASP too, and there it lies 0.38 eV lower than the closed shell, and so takes its place. No state with opposed spins and no net moment was sought.", "At a charge of 0 the defect can capture a hole from the valence-band top, which frees 2.05 eV. The atoms then move, by 7.3 amu^½ Å in mass-weighted distance, and give 0.71 eV to phonons, so the emission peaks at 1.33 eV. Of that relaxation, 0.12 eV is the correction for the cell's size, mostly for the ions' polarisation beyond it. The motion and its forces are only those within the cell. By the forces that set off that motion, the phonons' mean energy is 17 meV, and so the Huang–Rhys factor is 43. That makes the band 0.26 eV wide at half its height in the cold, and 0.46 eV at 300 K. The two states' parabolas cross 0.63 eV up, which is the classical barrier to capture without light. Any error in HSE06's gap passes into these energies. Stiff modes rule the phonons' mean energy, so the Huang–Rhys factor is a lower bound. The hole is taken from its band's edge, though by this method it first traps itself in this crystal, by perhaps 0.19 eV, which would lower the zero-phonon line by as much. In our tests in GaN, this method's emission peaks were 0.15 to 0.9 eV too low.", "At a charge of −1, but for the move of the conduction-band bottom to HSE06's, electrons are bound hardly more deeply than in the perfect crystal, if at all, and may lie on the host. So that charge isn't counted. By this method an electron also traps itself in the perfect crystal, by 0.49 eV, so no more than the rest of its depth binds it to the defect. Whether a charge more negative than 0 is stable isn't known, since that turns on an energy that this method can't give.", "These numbers aren't settled, and are only for information. With the Fermi level at the valence-band top, the formation energy came out at 3.81 eV at a charge of −1. Counted from the valence-band top, the runs put the level (0/−1) at 2.57 eV.", "Br₂ is taken as no richer than at 1000 K and 1 bar, and all else is at 0 K. With the Fermi level less than 0.80 eV above the valence-band top its energy is below zero, so it would form until it had pushed the Fermi level back. The supercell's shape and volume were held, and the strain around this Br reaches its images, so the formation energies may be too high or too low.", "Each charge's spin was chosen at a k-point that splits degenerate levels, and in PBEsol unless another came close there or a triplet was run as above, so a higher one may be the true one. Only the nearest neighbours are listed, so longer bonds may be left out. HSE06 often makes so wide a gap too narrow, by a few tenths of an eV or, in the widest, by over 2 eV, so levels may lie further from one edge or both than is given, and one just inside the true gap may be missed. The edges' error also passes into the formation energies of charged states, and of those with a shallow or localised carrier."], "on_the_method": {"known_error": "This sort of defect wasn't checked systematically, but donors' levels deeper than 0.1 eV were 0.4 eV from measured ones on average, and anion vacancies' 0.6 eV; formation energies were 0.5 eV off for Schottky and Frenkel pairs, nearly all in halides, and a like calculation of neutral oxygen vacancies was 0.8 eV off."}}, "run_times": {"this_property": ["Our DFT code, r²SCAN single point, 2 runs (48 atoms): 24 s (36 k-points) and 37 s (12 k-points) on 16 vCPUs.", "Our DFT code, r²SCAN single point with band energies, 2 runs (48 atoms, 12 k-points): 36 s (bands at 38 k-points) and 37 s (bands at 37 k-points) on 16 vCPUs (AMD EPYC).", "Our DFT code, HSE06 single point with band energies (48 atoms, 4 k-points, bands at 3 k-points): 15 min on 32 vCPUs (Intel Xeon).", "Our DFT code, r²SCAN single point with band energies (48 atoms, 16 k-points, bands at 4 k-points): 39 s on 16 vCPUs (Intel Xeon).", "Our DFT code, r²SCAN DFPT Γ-point phonons, permittivity and Born charges with their ground state (48 atoms, 12 k-points, further k-points of its own for the field's response): 15 min on 16 vCPUs (Intel Xeon).", "pydefect, finite-size charge corrections, 22 runs: 2 to 4 s each on 4 vCPUs, summing to 62 s.", "Our DFT code, r²SCAN+rVV10 relaxation of a supercell's atoms, to compare its spins (96 atoms, 1 k-point, 3 steps): 2.8 min on 4 vCPUs (Intel Xeon).", "Our DFT code, r²SCAN+rVV10 relaxation of a supercell's atoms, to compare its spins (96 atoms, 1 k-point, spin-polarised, 11 steps): 5.7 min on 16 vCPUs (Intel Xeon).", "Its runs, timed or not, include those on the perfect crystal, and any on an element, but not those behind its hull of competing phases."]}}